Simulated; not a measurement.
{"formula": "Cu2SiS3", "space_group": "Cmc2_1", "property": "large polarons", "method": {"name": "r²SCAN, by Fröhlich's model and Feynman's solution of it, from the band masses, the Born charges and the vibrations at Γ", "program": "dft", "known_error": "In our tests on six simple semiconductors and halides, the electrons' coupling lay within 20% of the value that follows from measurements in five (listed by Devreese, arXiv:cond-mat/0004497) and was half of it in CuCl (whose measured phonon we took from memory), and holes, edges of d or f bands and compounds of Pb, Bi or Po weren't tested."}, "notes": ["Masses are in electron masses, at the polar phonons' energy from each band edge, and α is the Fröhlich coupling. The model leaves out short-range forces, which can trap a carrier whatever its α.", "Here k is in the reciprocal vectors of the cell that is given.", "The remaining notes are on the crystal's structure and ground state.", "r²SCAN puts Cu's and Ag's filled d levels too high, so such a compound's gap is typically 0.6 to 1.1 eV too narrow, and can close."], "structure": {"cell": {"a": 10.91, "b": 6.352, "c": 6.043}, "sites": [["Cu", "8b", 0.1614, 0.1637, 0], ["Si", "4a", 0, 0.3309, 0.4711], ["S", "4a", 0, 0.3449, 0.8428], ["S", "8b", 0.1616, 0.1771, 0.3749]], "relaxed_in": "r²SCAN", "starting_structure": "a calculated one from the Materials Project"}, "values": {"electron_frohlich_coupling": 0.296, "electron_polaron_binding_meV": 15, "electron_polaron_mass_m_e": 0.63, "hole_frohlich_coupling": 0.349, "hole_polaron_binding_meV": 18, "hole_polaron_mass_m_e": 0.85, "mean_longitudinal_polar_phonon_meV": 51}, "ground_state": {"method": "r²SCAN", "program": "dft", "energy_above_hull_meV_per_atom": 8, "magnetic_order": "none"}, "notes_on_the_results": {"notes": ["ε∞ is 7.83 and ε₀ is 9.57, and 1/ε∞ − 1/ε₀, as a mean over directions, is 0.0230. The longitudinal polar modes that screen most lie between 36 and 71 meV.", "Electrons, at a point near k = (1, 0.31, 0.3): the conductivity mass is 0.60, and α uses ⟨√m⟩² = 0.60. Summed over the polar modes, α is 0.30, and with a mean phonon of 51 meV the length √(ħ/2mω) is 11.1 Å. The polaron is bound by 15.2 meV, and its mass is 0.63.", "Holes, at a point near k = (1, 0.29, 0.04): the conductivity mass is 0.80, and α uses ⟨√m⟩² = 0.82. Summed over the polar modes, α is 0.35, and with a mean phonon of 51 meV the length √(ħ/2mω) is 9.6 Å. The polaron is bound by 17.8 meV, and its mass is 0.85."]}, "run_times": {"this_property": ["r²SCAN DFPT Γ-point phonons, permittivity and Born charges with their ground state (12 atoms, 72 k-points, 288-point k-mesh for the field's response in a reduced basis): 12 min on 16 vCPUs (AMD EPYC).", "r²SCAN single point with band energies, 2 runs (12 atoms, 48 k-points): 12 s (bands at 204 k-points) and 27 s (bands at 203 k-points) on 16 vCPUs.", "r²SCAN single point with band energies, 2 runs (12 atoms, 48 k-points): 16 s (bands at 1 k-point) and 17 s (bands at 4 k-points) on 4 vCPUs (AMD EPYC).", "Together these used 3.4 vCPU-hours."]}}